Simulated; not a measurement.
{"formula": "CaAgGe2O6", "space_group": "C2/c", "property": "refractive index and optical absorption", "method": {"name": "r²SCAN by independent particles, moved to HSE06's gap, without excitons, local fields, phonons or spin–orbit coupling", "program": "dft", "known_error": "We have no test on magnets, and in our tests on 54 other crystals with direct gaps over 1.2 eV, it missed the refractive index measured below the gap by 3% on average."}, "notes": ["The onsets share the error of HSE06's gap. We have no test on such magnets, and in our tests on 44 magnetic insulators of 3d metals HSE06 missed the measured gap by 0.7 eV on average.", "The remaining notes are on the crystal's structure and ground state.", "r²SCAN can choose the wrong magnetic order, or give one to a crystal that really has none."], "caution": "Some of these results are doubtful; see the notes after them.", "values": {"refractive_index_at_long_wavelengths": 1.94, "electronic_permittivity": 3.76, "refractive_index_at_589_nm": 2.27, "refractive_index_at_589_nm_by_polarisation": {"at 18° from b": 2.11, "at 25° from c": 2.32, "at 7° from a": 2.37}, "birefringence_at_long_wavelengths": 0.192, "birefringence_at_589_nm": 0.265, "abbe_number": null, "onset_of_direct_absorption_at_1_per_μm_eV": 2.11, "onset_above_band_gap_eV": 0.1, "onset_of_direct_absorption_at_10_per_μm_eV": 2.5, "direct_absorption_at_589_nm_per_μm": 0.69, "efficiency_of_an_ideal_solar_cell_0.5_μm_thick_by_direct_absorption_percent": 16.7}, "structure": {"cell": {"a": 10.498, "b": 9.696, "c": 5.679, "beta": 108.54}, "sites": [["Ag", "4e", 0, 0.2271, 0.25], ["Ca", "4e", 0, 0.6016, 0.25], ["Ge", "8f", 0.2013, 0.0835, 0.7215], ["O", "8f", 0.1249, 0.4154, 0.1628], ["O", "8f", 0.1257, 0.2413, 0.6181], ["O", "8f", 0.1372, 0.0279, 0.9611]], "relaxed_in": "r²SCAN", "starting_structure": "a calculated one from the Alexandria database"}, "ground_state": {"method": "r²SCAN", "program": "dft", "energy_above_hull_meV_per_atom": 67, "magnetic_order": "antiferromagnetic", "kind_of_order_is_decided_in_this_method": false}, "notes_on_the_results": {"notes": ["Every transition is moved up by 1.27 eV, which makes the least direct gap 2.05 eV, as in HSE06. The band gap in HSE06 is 2.01 eV, and without phonons nothing is absorbed between the two.", "The transition across r²SCAN's least direct gap is forbidden or nearly so: its Kane energy 2|p|²/m is under 0.01 eV. No transition at that point up to 3.0 eV higher has a mean Kane energy of 1 eV.", "The polarisations' onsets lie close together: their spread, from where one reaches 1 per μm to where all do, is 0.04 eV.", "Up to 9 eV, the mean ε₂, smoothed, has peaks of 0.68 at 2.2 eV, 1.2 at 2.5 eV and 3.5 at 3.3 eV.", "Light of 589 nm lies above the direct gap, so the index there is the real part of a complex one, which we haven't tested and which can change fast with the wavelength. The mean index doesn't rise from 656 nm to 486, where it is 2.08 and 2.02, so it has no Abbe number.", "Sunlight (AM1.5G) offers 14.3 mA/cm² above the band gap of 2.01 eV, of which a film 500 nm thick on a mirror, with no reflection at its front, absorbs 10.6. With only the radiative loss of a perfect absorber with that gap, a film's efficiency would be 16.7%. That is as uncertain as the absorption near the edge.", "The shift exceeds the gap that it corrects, so the strength of the absorption near the edge is uncertain. Where that absorption is strong, the index is uncertain too, even at long wavelengths. In a magnet one shift for all transitions is crude, and those within an ion's own shell, which colour many such crystals, are missing.", "The remaining notes are on the crystal's structure and ground state.", "The magnetic order is undecided, since the lowest states are too close to rank with confidence.", "The gap depends on the order: in r²SCAN and on the same k-points, another state, with a net moment of 1.0 μB per formula unit, has a gap that is 0.15 eV narrower.", "Without a U, the gap in r²SCAN of a compound with moments on an open d shell can be several times too narrow."]}, "run_times": {"this_property": ["HSE06 single point with band energies (40 atoms, 18 k-points, bands at 8 k-points, spin-polarised): 1.9 min on 32 vCPUs (AMD EPYC).", "r²SCAN single point with independent-particle optics, 2 runs (40 atoms, 72 k-points, spin-polarised): 2.4 min (1 k-point for the optics, 71 empty bands) and 76 min (138 empty bands) on 16 vCPUs (AMD EPYC).", "Together these used 22 vCPU-hours."]}}